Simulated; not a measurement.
{"material": "amorphous SiO₂/largely crystalline HfO₂ with an oxide layer of 75% La and 25% P", "family": "dipole layers between amorphous silica and largely crystalline hafnia", "design": {"dopant": "La", "codopant": "P", "share": 25}, "added_cations_1e14_per_cm2": {"La": 5.44, "P": 1.81}, "method": "Learned potentials made this structure. NEP89 quenched the two films, and PET-MAD relaxed them, and then, with every mass set to 25 u, melted the middle of the stack at 5000 K, held it at 3200 K for 4.5 ps, cooled it to 1400 K in 9 ps and then to 100 K, and relaxed it. r²SCAN at 500 eV (PAW, Γ point, dipole correction) then relaxed it for up to 12 steps, towards 0.12 eV/Å. Atoms tagged 0 stayed where the potentials put them, and those tagged 2 moved as one body. The undoped stacks' and crystalline oxides' values were calculated beforehand in the DFT code, with the same PAW files. A threshold shift is the vacuum step of a blank, which is the same stack with a layer of HfO₂, less this stack's. In trials with P alone, no chain of bonds joined the silica to the hafnia in 3 of 16 cells. The shift of such a cell is that of two separate faces with the oxide between them, and not of a bonded gate stack.", "check_against_measurements": "This method missed its check: for six elements, differences between mean shifts were 0.32 V off, where 0.25 was allowed and predicting no change gives 0.44. That supports a large change's direction, and not its size. The other quantities are unchecked. No measured shift was compared for P.", "limits": "There is no silicon channel, gate metal or fixed charge, and the layer was put at the interface by hand. The potentials have no explicit long-range electrostatics. PET-MAD's energies favour large dipoles more than r²SCAN's do, so it probably exaggerates differences between layers. The slab's free faces can set its gap. The melt's height is fixed by an assumed volume for each oxide, which the added thickness mostly repeats.", "note": "This is one small glass. Its step scatters from glass to glass by 0.6 to 1.2 V, depending on the layer, so only the mean of many is a prediction. A state's shares are as the DFT code divides it among the atoms, and another division would give other shares.", "zero_of_the_shifts": "The blank only adds HfO₂ to HfO₂, which should shift nothing, yet its vacuum step lies 0.26 ± 0.05 V from that of the stack with no layer, for an unknown cause. So the zero of these shifts is unsure by about that much, and those from the blank were mostly more negative than the measured ones.", "threshold_shift_of_all_cells_V": {"mean": -0.515, "standard_error": 0.074, "cells": 128, "mean_from_the_stack_with_no_layer": -0.25}, "r2SCAN": {"vacuum_step_hafnia_less_silica_eV": -1.264, "slab_gap_eV": 4.279, "highest_filled_state_shares": {"O": 0.93, "Si": 0.0, "Hf": 0.03, "La": 0.03, "P": 0.0}, "lowest_empty_state_shares": {"O": 0.39, "Si": 0.0, "Hf": 0.61, "La": 0.0, "P": 0.0}, "threshold_shift_V": 0.38, "largest_force_left_eV_per_angstrom": 0.204, "dopants": {"La": {"effective_coordination_number": 5.33, "oxygen_bond_angstrom": 2.447, "share_of_its_oxygens_on_Si": 0.22, "share_of_its_oxygens_on_Hf": 0.48}, "P": {"effective_coordination_number": 3.98, "oxygen_bond_angstrom": 1.545, "share_of_its_oxygens_on_Si": 0.0, "share_of_its_oxygens_on_Hf": 0.25}}, "Si_O_Si_bridges": 46, "oxygens_on_one_Si": 4, "O_O_bonds": 0}, "structure_from_the_learned_potentials": {"cell_angstrom": [10.5, 10.5, 30.0], "elements": "O Si O O O O Si O O O Si O O Si O O Si Si Si O O Si O O O Si Si O Si O O O Si O O Si Si O O Si O Si O Si O O O O Si Si O O Si O O Si O O Si O O O O O O O Si O O O Si O O O Hf O O O O O Hf O O Hf O O Hf O O O Hf O O O Hf O O O Hf O Hf O O O O O O O O O O O Hf O O Hf Hf Hf O O Hf O O Hf Hf Hf Hf Hf Hf Hf O O O Hf Hf Hf O O O O O O Hf O O O O La P O O O La O O O O La P O La La O O O La", "tags": "0100100010110011011101001011001101001001100010000001001000010111011011111122122211121122122121122121112221121222221121222221212221111111211112121111111111111111111111", "positions_angstrom": [[7.891, 5.193, 6.506], [9.255, 1.797, 10.563], [6.822, 0.282, 8.235], [1.609, 0.13, 8.186], [1.844, 1.484, 10.488], [0.536, 1.276, 6.064], [8.693, 3.921, 7.17], [8.406, 7.182, 8.207], [4.025, 8.638, 12.328], [0.491, 7.145, 8.099], [8.914, 4.655, 10.273], [7.75, 1.864, 10.034], [2.058, 3.404, 5.556], [9.74, 7.282, 9.145], [9.766, 6.048, 10.256], [7.296, 9.195, 10.073], [4.563, 2.6, 8.444], [2.704, 7.739, 11.932], [3.412, 4.815, 11.607], [7.389, 4.909, 10.712], [5.439, 8.671, 7.939], [8.66, 9.377, 10.952], [3.94, 5.146, 5.417], [1.858, 6.798, 5.826], [3.06, 5.058, 10.037], [4.308, 0.776, 6.115], [6.074, 5.792, 11.028], [1.488, 8.439, 12.677], [6.03, 9.64, 9.089], [7.02, 7.79, 6.033], [6.164, 9.998, 12.786], [3.896, 0.848, 12.128], [7.302, 1.797, 8.501], [9.787, 8.639, 10.027], [4.41, 7.724, 5.671], [0.564, 7.515, 6.503], [7.392, 9.175, 13.575], [9.622, 7.086, 5.875], [4.414, 2.258, 5.367], [3.201, 1.991, 11.212], [9.251, 0.392, 11.397], [1.221, 1.483, 8.988], [6.127, 2.892, 8.542], [3.434, 6.524, 6.153], [5.034, 4.721, 11.795], [3.928, 3.719, 7.49], [5.436, 10.142, 5.758], [4.317, 1.161, 7.707], [8.194, 6.815, 6.626], [3.628, 3.622, 5.901], [8.135, 2.38, 7.217], [2.901, 6.124, 12.456], [0.884, 2.815, 6.485], [3.536, 6.479, 7.763], [10.135, 1.5, 9.243], [1.424, 10.497, 6.564], [8.848, 4.271, 8.73], [2.868, 0.084, 5.828], [5.616, 8.594, 6.322], [9.552, 3.342, 11.084], [0.703, 9.109, 6.245], [6.434, 6.805, 12.183], [2.849, 3.349, 12.121], [4.95, 10.022, 10.235], [10.112, 3.799, 6.396], [4.097, 2.5, 9.978], [3.647, 6.449, 9.375], [1.507, 2.741, 8.001], [5.253, 6.414, 9.764], [8.45, 8.697, 12.402], [4.809, 9.974, 11.88], [2.853, 7.586, 10.264], [8.299, 10.141, 14.535], [8.249, 1.255, 18.866], [10.033, 0.716, 23.104], [8.285, 10.1, 22.817], [10.064, 0.985, 20.848], [6.533, 9.778, 24.629], [8.284, 7.377, 22.625], [8.28, 2.127, 22.618], [10.156, 5.095, 19.2], [4.651, 5.938, 18.964], [6.623, 0.976, 21.008], [4.782, 8.631, 24.206], [9.938, 6.503, 20.763], [1.876, 1.512, 15.487], [1.282, 8.632, 24.21], [1.281, 4.854, 22.819], [4.947, 0.807, 18.942], [4.782, 10.101, 22.814], [8.282, 3.378, 24.203], [8.392, 4.13, 19.107], [8.283, 4.852, 22.817], [2.184, 9.079, 16.421], [8.04, 7.522, 20.469], [3.033, 2.085, 24.573], [3.037, 7.337, 24.582], [7.565, 6.697, 18.712], [6.532, 5.966, 23.108], [2.964, 1.075, 21.05], [10.11, 10.442, 18.884], [0.726, 8.73, 18.962], [4.78, 4.853, 22.818], [6.529, 7.338, 24.577], [6.531, 2.086, 24.571], [2.997, 6.208, 21.081], [9.978, 6.41, 17.712], [4.778, 7.378, 22.622], [1.131, 3.809, 18.714], [4.78, 2.127, 22.617], [10.029, 2.084, 24.576], [1.282, 10.102, 22.817], [3.032, 0.716, 23.102], [1.279, 7.38, 22.627], [8.603, 9.222, 19.644], [8.354, 2.495, 20.481], [8.284, 8.63, 24.208], [2.905, 4.846, 18.559], [3.031, 9.778, 24.63], [1.279, 2.129, 22.62], [4.781, 3.378, 24.203], [10.034, 9.777, 24.633], [10.03, 7.335, 24.586], [1.57, 7.689, 20.52], [10.032, 5.968, 23.111], [1.349, 2.339, 20.401], [1.28, 3.38, 24.205], [6.534, 0.715, 23.102], [3.031, 5.968, 23.11], [6.712, 10.287, 19.241], [6.922, 7.967, 14.565], [3.283, 3.398, 20.009], [6.514, 6.099, 20.968], [6.539, 4.978, 19.039], [4.674, 7.301, 20.528], [4.717, 2.025, 20.517], [6.531, 4.526, 24.631], [6.212, 8.639, 20.334], [9.712, 10.292, 16.969], [10.15, 3.532, 20.763], [7.817, 3.771, 14.222], [10.031, 4.525, 24.633], [1.201, 7.388, 17.135], [3.03, 4.526, 24.633], [3.255, 8.624, 20.156], [10.488, 7.847, 15.597], [4.55, 4.138, 15.11], [0.696, 9.66, 14.572], [8.835, 4.291, 15.27], [2.295, 5.695, 16.713], [5.941, 4.162, 17.228], [8.186, 5.658, 15.679], [8.349, 7.937, 16.606], [8.946, 3.285, 16.425], [3.573, 3.293, 17.215], [6.3, 3.383, 20.26], [1.293, 1.105, 18.802], [3.023, 0.56, 17.259], [4.919, 3.362, 16.385], [6.865, 9.787, 17.346], [6.318, 5.686, 14.122], [7.838, 1.187, 16.235], [10.256, 4.495, 14.708], [1.61, 6.34, 19.057], [5.372, 1.935, 16.155], [1.868, 3.727, 15.198]]}, "structure_after_r2SCAN": {"cell_angstrom": [10.5, 10.5, 30.0], "elements": "O Si O O O O Si O O O Si O O Si O O Si Si Si O O Si O O O Si Si O Si O O O Si O O Si Si O O Si O Si O Si O O O O Si Si O O Si O O Si O O Si O O O O O O O Si O O O Si O O O Hf O O O O O Hf O O Hf O O Hf O O O Hf O O O Hf O O O Hf O Hf O O O O O O O O O O O Hf O O Hf Hf Hf O O Hf O O Hf Hf Hf Hf Hf Hf Hf O O O Hf Hf Hf O O O O O O Hf O O O O La P O O O La O O O O La P O La La O O O La", "tags": "0100100010110011011101001011001101001001100010000001001000010111011011111122122211121122122121122121112221121222221121222221212221111111211112121111111111111111111111", "positions_angstrom": [[7.891, 5.193, 6.506], [9.268, 1.803, 10.529], [6.822, 0.282, 8.235], [1.609, 0.13, 8.186], [1.792, 1.532, 10.501], [0.536, 1.276, 6.064], [8.693, 3.921, 7.17], [8.406, 7.182, 8.207], [4.008, 8.705, 12.287], [0.491, 7.145, 8.099], [8.93, 4.655, 10.277], [7.754, 1.86, 10.032], [2.058, 3.404, 5.556], [9.74, 7.282, 9.145], [9.763, 6.058, 10.254], [7.284, 9.203, 10.063], [4.563, 2.6, 8.444], [2.694, 7.819, 11.825], [3.387, 4.886, 11.597], [7.4, 4.87, 10.716], [5.439, 8.671, 7.939], [8.665, 9.395, 10.905], [3.94, 5.146, 5.417], [1.858, 6.798, 5.826], [3.033, 5.101, 10.026], [4.308, 0.776, 6.115], [6.087, 5.768, 10.971], [1.436, 8.565, 12.418], [6.03, 9.64, 9.089], [7.02, 7.79, 6.033], [6.124, 10.171, 12.586], [3.821, 0.908, 12.088], [7.302, 1.797, 8.501], [9.784, 8.662, 9.985], [4.41, 7.724, 5.671], [0.564, 7.515, 6.503], [7.288, 9.345, 13.4], [9.622, 7.086, 5.875], [4.414, 2.258, 5.367], [3.15, 2.076, 11.198], [9.297, 0.397, 11.373], [1.221, 1.483, 8.988], [6.127, 2.892, 8.542], [3.434, 6.524, 6.153], [5.008, 4.762, 11.766], [3.928, 3.719, 7.49], [5.436, 10.142, 5.758], [4.317, 1.161, 7.707], [8.194, 6.815, 6.626], [3.628, 3.622, 5.901], [8.135, 2.38, 7.217], [2.888, 6.224, 12.404], [0.884, 2.815, 6.485], [3.536, 6.479, 7.763], [10.123, 1.492, 9.198], [1.424, 10.497, 6.564], [8.848, 4.271, 8.73], [2.868, 0.084, 5.828], [5.616, 8.594, 6.322], [9.584, 3.332, 11.061], [0.703, 9.109, 6.245], [6.418, 6.856, 12.063], [2.781, 3.432, 12.081], [4.896, 10.069, 10.157], [10.112, 3.799, 6.396], [4.06, 2.534, 9.962], [3.679, 6.45, 9.352], [1.507, 2.741, 8.001], [5.29, 6.344, 9.675], [8.408, 8.739, 12.351], [4.726, 10.056, 11.787], [2.935, 7.645, 10.183], [8.171, 10.386, 14.278], [8.008, 1.649, 18.372], [9.76, 1.158, 22.606], [8.013, 10.542, 22.319], [9.797, 1.382, 20.365], [6.261, 10.22, 24.13], [8.011, 7.818, 22.127], [8.008, 2.568, 22.119], [9.889, 5.453, 18.718], [4.4, 6.322, 18.459], [6.372, 1.392, 20.513], [4.51, 9.072, 23.708], [9.675, 6.891, 20.278], [1.611, 1.677, 15.019], [1.009, 9.074, 23.711], [1.009, 5.296, 22.321], [4.685, 1.178, 18.484], [4.509, 10.543, 22.316], [8.009, 3.819, 23.705], [8.121, 4.484, 18.569], [8.01, 5.293, 22.319], [2.066, 9.322, 15.975], [7.78, 7.911, 19.973], [2.761, 2.527, 24.075], [2.764, 7.778, 24.084], [7.332, 7.049, 18.229], [6.26, 6.407, 22.61], [2.699, 1.476, 20.561], [9.893, 10.835, 18.424], [0.47, 9.105, 18.47], [4.507, 5.295, 22.32], [6.256, 7.779, 24.078], [6.259, 2.527, 24.073], [2.749, 6.624, 20.595], [9.769, 6.763, 17.256], [4.506, 7.82, 22.124], [0.887, 4.184, 18.246], [4.507, 2.569, 22.119], [9.756, 2.526, 24.078], [1.009, 10.544, 22.318], [2.759, 1.158, 22.604], [1.006, 7.822, 22.129], [8.354, 9.578, 19.098], [8.082, 2.892, 19.981], [8.011, 9.072, 23.71], [2.666, 5.204, 18.082], [2.758, 10.22, 24.131], [1.006, 2.571, 22.121], [4.508, 3.819, 23.705], [9.761, 10.218, 24.134], [9.757, 7.776, 24.087], [1.308, 8.07, 20.014], [9.759, 6.409, 22.613], [1.098, 2.737, 19.902], [1.008, 3.822, 23.707], [6.261, 1.156, 22.603], [2.758, 6.41, 22.612], [6.467, 10.689, 18.749], [6.7, 8.224, 14.411], [3.027, 3.799, 19.563], [6.247, 6.497, 20.468], [6.27, 5.355, 18.556], [4.41, 7.704, 20.02], [4.451, 2.418, 20.03], [6.259, 4.968, 24.133], [5.961, 9.027, 19.817], [9.521, 10.714, 16.526], [9.87, 3.922, 20.273], [7.581, 3.781, 14.162], [9.759, 4.967, 24.135], [1.023, 7.708, 16.662], [2.758, 4.968, 24.135], [2.992, 9.003, 19.606], [10.287, 8.206, 15.192], [4.238, 4.345, 14.669], [0.496, 9.983, 14.107], [8.776, 4.554, 14.781], [2.054, 5.978, 16.239], [5.662, 4.492, 16.729], [8.133, 5.894, 15.226], [8.202, 8.373, 16.291], [9.351, 3.665, 15.918], [3.316, 3.547, 16.821], [6.032, 3.789, 19.775], [1.073, 1.487, 18.323], [2.849, 0.797, 16.81], [4.625, 3.614, 15.95], [6.621, 10.239, 16.864], [6.062, 5.928, 14.051], [7.687, 1.628, 15.784], [9.965, 4.784, 13.84], [1.384, 6.701, 18.583], [5.131, 2.2, 15.766], [1.367, 3.916, 14.928]]}, "run_times": ["melt and quench of 2 cells with the learned potential PET-MAD, 64 runs (166 atoms): 2,518 to 6,995 s each on 4 vCPUs (AMD EPYC, Intel Xeon).", "r²SCAN relaxation, 128 runs (166 atoms): 120 to 967 s each on 16 vCPUs (AMD EPYC, Intel Xeon).", "HSE06 single point, 4 runs (166 atoms): 465 to 1,938 s each on 16 vCPUs (AMD EPYC, Intel Xeon)."]}